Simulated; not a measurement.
{"formula": "Pt4SeS3", "space_group": "P-4m2", "property": "Bader charges", "method": {"name": "r²SCAN, with Bader's analysis of the density", "program": "our DFT code", "known_error": "In our tests on over 100 crystals, our DFT code's and VASP's mean charges of an element differed by 0.01 e in the median, and by about 0.3 e at most, in perchlorates, where our DFT code's match a calculation with all the electrons."}, "notes": ["Sites are numbered by element in the order of the structure's list, and are given only where an element's atoms differ by 0.05 e or more.", "A Bader charge is not an oxidation state: in a salt it's usually smaller, and in an alloy it also counts how the atoms share the space.", "Our own script averages the atoms' charges, and gives any maximum of the density on a bond between two like atoms of a non-metal or metalloid to those atoms.", "The values leave out spin–orbit coupling."], "values": {"mean_charges_e": {"Pt": 0.25, "Se": -0.06, "S": -0.31}, "charges_of_unlike_sites_e": {"Pt1": 0.19, "Pt2": 0.3}, "mean_basin_volumes_Å3": {"Pt": 21.1, "Se": 19.4, "S": 17.0}}, "structure": {"cell": {"a": 3.536, "c": 12.395}, "sites": [["Pt", "2g", 0, 0.5, 0.1331], ["Pt", "2g", 0, 0.5, 0.6221], ["Se", "1a", 0, 0, 0], ["S", "1d", 0, 0, 0.5], ["S", "2e", 0, 0, 0.2556]], "relaxed_in": "r²SCAN", "starting_structure": "a calculated one from the Materials Project"}, "ground_state": {"method": "r²SCAN", "program": "our DFT code", "energy_above_hull_meV_per_atom": 14, "magnetic_order": "none"}, "notes_on_the_results": {"notes": ["The remaining notes are on the crystal's structure and ground state.", "At its size, the gap in r²SCAN is typically 20 to 40% too narrow, by our tests, and can be under half the real one."]}, "run_times": {"this_property": ["Our DFT code, r²SCAN single point with Bader charges (8 atoms, 256 k-points): 17 s on 4 vCPUs (AMD EPYC)."]}}